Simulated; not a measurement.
{"formula": "BiCuF6", "space_group": "C2/m", "property": "band gap", "method": {"name": "HSE06, without phonons or spin–orbit coupling, but for the values that name the coupling", "program": "dft", "known_error": "In our tests on 44 magnetic insulators of 3d metals, HSE06 missed the measured gap, mostly an edge of absorption, by 0.7 eV on average, and was usually too wide."}, "notes": ["Whether the gap is direct is judged in the zone of the magnetic cell, which is twice as large as the crystal's primitive cell and folds its bands.", "Excitations within a partly filled d shell can absorb light far below this gap.", "That is with the moments along c, and is only an estimate, since a magnet's band edges may be other states in the two methods.", "The remaining notes are on the crystal's structure and ground state.", "r²SCAN+rVV10 can choose the wrong magnetic order, or give one to a crystal that really has none."], "values": {"band_gap_eV": 2.98, "gap_type": "indirect", "least_direct_gap_eV": 3.04, "band_gap_with_spin_orbit_eV": 2.93}, "structure": {"cell": {"a": 5.541, "b": 7.491, "c": 4.813, "beta": 100.91}, "sites": [["Bi", "2a", 0, 0, 0], ["Cu", "2d", 0, 0.5, 0.5], ["F", "4i", 0.2146, 0, 0.6488], ["F", "8j", 0.1547, 0.333, 0.772]], "relaxed_in": "r²SCAN+rVV10", "starting_structure": "a calculated one from the Alexandria database"}, "ground_state": {"method": "r²SCAN+rVV10", "program": "dft", "energy_above_hull_meV_per_atom": 80, "band_gap_eV": 1.56, "band_gap_with_spin_orbit_eV": 1.51, "magnetic_order": "antiferromagnetic"}, "notes_on_the_results": {"notes": ["The gap with spin–orbit coupling is HSE06's, less the 0.05 eV that the coupling takes from the gap in r²SCAN+rVV10 on this structure."]}, "run_times": {"this_property": ["HSE06 single point with band energies (16 atoms, 45 k-points, bands at 9 k-points, spin-polarised): 35 s on 16 vCPUs (AMD EPYC)."]}}